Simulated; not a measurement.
{"formula": "Zr6CrRu5", "space_group": "Immm", "property": "orbital make-up of the electronic states", "method": {"name": "r²SCAN, with Löwdin's projections of the states", "program": "our DFT code", "known_error": "In our tests on 61 crystals, our DFT code and VASP agreed within 0.05 eV on a centre and 1 point on a share nine times in ten, but another choice of orbitals often changes a share by 10 to 60% of itself, and typically moves a centre by 0.1 eV, or by 0.3 for an early metal's d and 0.7 for a metal's p."}, "notes": ["Our DFT code projects the states on free atoms' orbitals, made orthogonal by Löwdin's method, and our own script averages over energy, so counts and shares are approximate.", "A shell's centre is the mean energy of the middle 80% of its filled states, over all its element's atoms, and its marks are the means around their 10% and 90% points. Its count includes its share of the bonds, so a formally empty shell has one too.", "Energies are from the Fermi level, and states are counted down to −12 eV, or −17 for Zr 4d and Cr 3d. A shell may have gaps between its marks, so its centre is a mean and needn't be a level. Weight in a distant band can pull a mark far out, and the centre too.", "Densities of states are of both spins, and are converged to about 5%, except beside narrow peaks and in dips. Those at the Fermi level are averaged over about 0.1 eV, so beside a steep edge they take in its tail.", "The rest of the states lies in shells that aren't named, such as most elements' outer s, or in no orbital, as between the atoms. Most metals' empty p shells aren't projected on, so their neighbours' counts and shares take in part of that weight.", "The remaining notes are on the crystal's structure and ground state.", "r²SCAN puts the magnetic metals Cr, Fe and Co too low in energy beside many of their compounds, so one that has been made can seem unstable, most of all where that element is among its competing phases.", "r²SCAN can give a metal moments that are too large, or that the real one lacks, and can choose the wrong order."], "values": {"filled_shells": {"Zr 4d": {"electrons_per_atom": 2.9, "centre_eV": -2.79, "lower_mark_eV": -4.3, "upper_mark_eV": -0.9}, "Cr 3d": {"electrons_per_atom": 5.0, "centre_eV": -2.26, "lower_mark_eV": -3.6, "upper_mark_eV": -0.7}, "Ru 4d": {"electrons_per_atom": 7.4, "centre_eV": -2.79, "lower_mark_eV": -4.1, "upper_mark_eV": -1.5}}, "states_at_the_fermi_level_per_eV_per_atom": 0.46, "mean_states_per_eV_per_atom_in_ranges_from_the_fermi_level": {"−1.5 to 0 eV": 0.51, "−0.3 to 0 eV": 0.44, "0 to 0.3 eV": 0.56, "0 to 1.5 eV": 1.01}, "shares_at_the_fermi_level_percent": {"Zr 4d": 42, "Cr 3d": 26, "Ru 4d": 21, "the rest": 11}, "states_at_the_fermi_level_per_eV_per_atom_of_its_element": {"Zr 4d": 0.38, "Cr 3d": 1.43, "Ru 4d": 0.23}}, "structure": {"cell": {"a": 4.616, "b": 6.543, "c": 13.852}, "sites": [["Zr", "4g", 0, 0.2535, 0], ["Zr", "8l", 0, 0.2478, 0.332], ["Cr", "2b", 0, 0.5, 0.5], ["Ru", "2c", 0.5, 0.5, 0], ["Ru", "4i", 0, 0, 0.1646], ["Ru", "4j", 0.5, 0, 0.3328]], "relaxed_in": "r²SCAN", "starting_structure": "a calculated one from the Alexandria database"}, "ground_state": {"method": "r²SCAN", "program": "our DFT code", "energy_above_hull_meV_per_atom": 44, "magnetic_order": "ferromagnetic"}, "notes_on_the_results": {"notes": ["Within 1.5 eV of the Fermi level the density of states, per eV and atom and averaged over about 0.1 eV, is highest (1.46) at the upper end of that range. Within 1.5 eV of the Fermi level it is lowest (0.34) at −0.45 eV."]}, "run_times": {"this_property": ["Our DFT code, r²SCAN single point with density of states, 2 runs (12 atoms, 15×15×15 k-mesh for the density of states, spin-polarised): 2.9 min (8×8×8 k-mesh) and 4.7 min (12×12×12 k-mesh) on 16 vCPUs (AMD EPYC)."]}}